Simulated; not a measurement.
{"material": "amorphous SiO₂/largely crystalline HfO₂ with an oxide layer of 50% Al and 50% Na", "family": "dipole layers between amorphous silica and largely crystalline hafnia", "design": {"dopant": "Na", "codopant": "Al", "share": 50}, "added_cations_1e14_per_cm2": {"Al": 3.63, "Na": 3.63}, "method": "Learned potentials made this structure. NEP89 quenched the two films, and PET-MAD relaxed them, and then, with every mass set to 25 u, melted the middle of the stack at 5000 K, held it at 3200 K for 4.5 ps, cooled it to 1400 K in 9 ps and then to 100 K, and relaxed it. r²SCAN at 500 eV (PAW, Γ point, dipole correction) then relaxed it for up to 12 steps, towards 0.12 eV/Å. Atoms tagged 0 stayed where the potentials put them, and those tagged 2 moved as one body. The undoped stacks' and crystalline oxides' values were calculated beforehand in the DFT code, with the same PAW files. A threshold shift is the vacuum step of a blank, which is the same stack with a layer of HfO₂, less this stack's.", "check_against_measurements": "This method missed its check: for six elements, differences between mean shifts were 0.32 V off, where 0.25 was allowed and predicting no change gives 0.44. That supports a large change's direction, and not its size. The other quantities are unchecked. Measured with Al alone, in other stacks: +40 mV for each 10¹⁴/cm² (Suarez-Segovia et al., IEEE Electron Device Letters), and +0.12 V for 0.56 nm of its oxide (Zheng et al., IEEE Transactions on Electron Devices, 2022). No measured shift was compared for Na.", "limits": "There is no silicon channel, gate metal or fixed charge, and the layer was put at the interface by hand. The potentials have no explicit long-range electrostatics. PET-MAD's energies favour large dipoles more than r²SCAN's do, so it probably exaggerates differences between layers. The slab's free faces can set its gap. The melt's height is fixed by an assumed volume for each oxide, which the added thickness mostly repeats.", "note": "This is one small glass. Its step scatters from glass to glass by 0.6 to 1.2 V, depending on the layer, so only the mean of many is a prediction. A state's shares are as the DFT code divides it among the atoms, and another division would give other shares.", "zero_of_the_shifts": "The blank only adds HfO₂ to HfO₂, which should shift nothing, yet its vacuum step lies 0.26 ± 0.05 V from that of the stack with no layer, for an unknown cause. So the zero of these shifts is unsure by about that much, and those from the blank were mostly more negative than the measured ones.", "threshold_shift_of_all_cells_V": {"mean": -0.811, "standard_error": 0.077, "cells": 125, "mean_from_the_stack_with_no_layer": -0.545}, "r2SCAN": {"vacuum_step_hafnia_less_silica_eV": -0.696, "slab_gap_eV": 4.227, "highest_filled_state_shares": {"O": 0.94, "Si": 0.0, "Hf": 0.04, "Al": 0.01, "Na": 0.01}, "lowest_empty_state_shares": {"O": 0.4, "Si": 0.0, "Hf": 0.6, "Al": 0.0, "Na": 0.0}, "threshold_shift_V": -1.303, "largest_force_left_eV_per_angstrom": 1.097, "dopants": {"Al": {"effective_coordination_number": 4.3, "oxygen_bond_angstrom": 1.806, "share_of_its_oxygens_on_Si": 0.47, "share_of_its_oxygens_on_Hf": 0.59}, "Na": {"effective_coordination_number": 3.96, "oxygen_bond_angstrom": 2.341, "share_of_its_oxygens_on_Si": 0.53, "share_of_its_oxygens_on_Hf": 0.47}}, "Si_O_Si_bridges": 44, "oxygens_on_one_Si": 9, "O_O_bonds": 0}, "HSE06_on_that_structure": {"vacuum_step_hafnia_less_silica_eV": -0.822, "slab_gap_eV": 5.26}, "structure_from_the_learned_potentials": {"cell_angstrom": [10.5, 10.5, 28.0], "elements": "O O O O Si O O Si O O O Si O O Si O O Si O O O O O O O O O O Si O Si O Si O O Si O Si O O O O Si O Si O O Si O O Si Si Si O O Si O O O O O Si Si O Si Si O Si Si Si O O O O O O O O O O O Hf Hf O Hf Hf O O O O O O O O O O O O O Hf O Hf O Hf O O O Hf O O O O Hf O O O O O Hf O Hf O Hf Hf Hf Hf Hf Hf Hf Hf O O O Hf Hf O O Hf O O O Hf O Hf Al Na O O Al Na Na Al Na O O O O O Al O", "tags": "1011110101001111001100110100100110001000100101010101011100000001010010011121111122212121112221212222221212111222111122121121111121221222222211121111111111111111", "positions_angstrom": [[1.171, 1.953, 9.715], [8.316, 8.392, 5.241], [4.92, 3.978, 11.486], [1.368, 0.466, 11.942], [1.402, 1.947, 11.363], [8.736, 4.78, 12.037], [6.318, 6.711, 5.062], [4.384, 2.444, 11.304], [1.421, 1.264, 5.316], [6.628, 0.743, 9.922], [6.534, 1.057, 5.741], [5.37, 5.598, 5.754], [4.649, 9.42, 10.147], [4.37, 5.03, 9.279], [8.473, 8.896, 11.35], [0.194, 2.931, 11.877], [9.181, 1.003, 5.382], [1.27, 0.757, 8.613], [7.599, 10.114, 12.041], [8.132, 2.167, 11.517], [0.269, 9.429, 5.517], [5.67, 9.144, 5.549], [7.953, 7.434, 11.885], [3.354, 7.438, 8.957], [2.613, 5.385, 7.357], [6.724, 5.528, 10.545], [7.86, 4.992, 7.918], [8.038, 2.604, 7.099], [5.127, 5.368, 10.664], [3.978, 0.631, 5.517], [2.709, 4.539, 5.973], [9.159, 6.178, 9.863], [3.742, 8.059, 10.434], [3.137, 3.019, 6.27], [5.168, 0.045, 7.814], [8.206, 8.943, 8.141], [1.134, 9.872, 9.37], [0.126, 0.5, 5.899], [1.202, 4.577, 5.38], [2.591, 0.856, 7.686], [2.853, 2.541, 11.82], [9.595, 8.329, 7.562], [6.825, 8.054, 5.823], [2.492, 8.455, 11.345], [2.78, 1.459, 6.185], [4.267, 1.635, 9.863], [8.992, 4.563, 5.579], [8.135, 6.024, 11.137], [10.44, 6.802, 5.588], [5.52, 1.538, 12.1], [10.389, 5.257, 6.061], [10.111, 0.658, 15.431], [3.793, 6.082, 8.197], [8.571, 0.07, 15.7], [9.307, 3.62, 9.727], [6.961, 1.015, 11.526], [3.939, 5.173, 5.085], [8.042, 10.459, 7.575], [7.034, 8.044, 7.452], [0.086, 0.824, 7.512], [4.993, 6.322, 7.154], [9.786, 8.22, 5.947], [7.77, 4.099, 6.568], [8.154, 8.988, 9.73], [9.235, 4.966, 8.788], [5.118, 0.299, 9.409], [6.305, 4.276, 5.91], [5.329, 0.082, 6.191], [9.229, 3.374, 11.381], [7.97, 1.132, 6.464], [10.423, 5.112, 7.696], [0.639, 10.024, 14.918], [4.707, 5.5, 17.147], [10.399, 1.153, 17.027], [5.814, 7.065, 22.884], [9.99, 7.081, 19.223], [4.634, 3.584, 19.142], [7.83, 1.842, 17.423], [4.671, 0.058, 19.202], [5.025, 1.706, 17.231], [8.576, 1.813, 21.122], [1.856, 8.81, 22.51], [4.442, 0.062, 21.411], [4.613, 8.698, 17.269], [9.69, 3.563, 21.411], [5.844, 5.284, 18.796], [5.854, 5.308, 20.928], [7.534, 5.761, 17.784], [9.984, 7.264, 15.589], [5.04, 7.08, 19.34], [8.255, 7.059, 22.936], [3.004, 0.061, 22.935], [3.327, 5.312, 21.123], [2.394, 1.843, 17.275], [0.563, 7.063, 22.882], [9.949, 3.414, 19.188], [5.814, 3.561, 22.886], [0.606, 8.809, 20.925], [3.004, 3.561, 22.938], [1.855, 5.311, 22.51], [8.255, 0.06, 22.934], [7.108, 8.81, 22.512], [10.063, 5.234, 17.332], [1.856, 1.809, 22.51], [2.089, 9.02, 17.079], [0.604, 5.312, 20.924], [9.968, 0.074, 19.334], [0.972, 8.872, 18.88], [2.07, 7.072, 18.755], [3.327, 1.812, 21.122], [8.578, 8.81, 21.121], [8.575, 5.312, 21.12], [9.064, 7.109, 17.333], [7.591, 8.53, 17.718], [1.972, 3.55, 19.035], [10.152, 8.93, 17.358], [8.255, 3.562, 22.938], [5.854, 1.803, 20.928], [3.219, 7.079, 17.019], [0.604, 1.802, 20.926], [3.446, 3.594, 17.346], [7.159, 0.065, 19.119], [7.107, 1.809, 22.512], [5.893, 8.892, 18.797], [3.463, 0.07, 17.363], [0.95, 5.252, 18.787], [0.93, 1.774, 18.753], [8.535, 3.891, 17.682], [4.441, 3.562, 21.414], [6.188, 1.82, 18.827], [3.004, 7.061, 22.936], [5.855, 8.809, 20.928], [2.209, 7.328, 15.345], [9.692, 0.062, 21.409], [7.107, 5.311, 22.512], [3.327, 8.811, 21.121], [0.564, 3.563, 22.88], [4.442, 7.063, 21.411], [5.814, 0.062, 22.884], [0.563, 0.061, 22.882], [9.659, 1.96, 14.606], [8.658, 10.409, 17.754], [7.107, 3.63, 19.092], [9.692, 7.062, 21.409], [0.815, 8.456, 15.758], [0.743, 5.397, 15.247], [4.566, 6.82, 11.179], [8.043, 3.79, 15.792], [4.876, 1.756, 15.391], [5.998, 4.505, 15.064], [2.66, 9.994, 13.741], [1.091, 9.469, 11.061], [8.796, 1.479, 9.158], [10.029, 8.966, 11.586], [6.433, 1.866, 14.689], [4.062, 3.324, 15.457], [2.189, 5.163, 17.073], [2.034, 0.073, 19.074], [7.984, 2.041, 15.392], [3.855, 0.336, 15.398]]}, "structure_after_r2SCAN": {"cell_angstrom": [10.5, 10.5, 28.0], "elements": "O O O O Si O O Si O O O Si O O Si O O Si O O O O O O O O O O Si O Si O Si O O Si O Si O O O O Si O Si O O Si O O Si Si Si O O Si O O O O O Si Si O Si Si O Si Si Si O O O O O O O O O O O Hf Hf O Hf Hf O O O O O O O O O O O O O Hf O Hf O Hf O O O Hf O O O O Hf O O O O O Hf O Hf O Hf Hf Hf Hf Hf Hf Hf Hf O O O Hf Hf O O Hf O O O Hf O Hf Al Na O O Al Na Na Al Na O O O O O Al O", "tags": "1011110101001111001100110100100110001000100101010101011100000001010010011121111122212121112221212222221212111222111122121121111121221222222211121111111111111111", "positions_angstrom": [[1.161, 2.011, 9.644], [8.316, 8.392, 5.241], [5.007, 3.969, 11.464], [1.469, 0.531, 11.786], [1.41, 2.029, 11.282], [8.661, 4.745, 12.035], [6.318, 6.711, 5.062], [4.374, 2.462, 11.289], [1.421, 1.264, 5.316], [6.615, 0.746, 10.138], [6.534, 1.057, 5.741], [5.37, 5.598, 5.754], [4.643, 9.429, 10.147], [4.363, 5.02, 9.272], [8.494, 8.858, 11.334], [0.228, 3.046, 11.792], [9.181, 1.003, 5.382], [1.27, 0.757, 8.613], [7.571, 9.964, 12.053], [8.183, 2.122, 11.554], [0.269, 9.429, 5.517], [5.67, 9.144, 5.549], [8.008, 7.393, 11.882], [3.355, 7.45, 8.918], [2.613, 5.385, 7.357], [6.732, 5.566, 10.482], [7.86, 4.992, 7.918], [8.038, 2.604, 7.099], [5.146, 5.37, 10.64], [3.978, 0.631, 5.517], [2.709, 4.539, 5.973], [9.192, 6.164, 9.869], [3.755, 8.06, 10.382], [3.137, 3.019, 6.27], [5.168, 0.045, 7.814], [8.206, 8.943, 8.141], [1.138, 9.87, 9.356], [0.126, 0.5, 5.899], [1.202, 4.577, 5.38], [2.591, 0.856, 7.686], [2.834, 2.692, 11.742], [9.595, 8.329, 7.562], [6.825, 8.054, 5.823], [2.506, 8.436, 11.303], [2.78, 1.459, 6.185], [4.28, 1.649, 9.852], [8.992, 4.563, 5.579], [8.143, 6.006, 11.116], [10.44, 6.802, 5.588], [5.365, 1.479, 12.188], [10.389, 5.257, 6.061], [10.929, 0.182, 14.671], [3.793, 6.082, 8.197], [9.377, -0.408, 14.912], [9.248, 3.609, 9.709], [6.996, 0.986, 11.886], [3.939, 5.173, 5.085], [8.042, 10.459, 7.575], [7.034, 8.044, 7.452], [0.086, 0.824, 7.512], [4.993, 6.322, 7.154], [9.786, 8.22, 5.947], [7.77, 4.099, 6.568], [8.151, 8.951, 9.721], [9.235, 4.966, 8.788], [5.19, 0.318, 9.452], [6.305, 4.276, 5.91], [5.329, 0.082, 6.191], [9.207, 3.364, 11.355], [7.97, 1.132, 6.464], [10.423, 5.112, 7.696], [1.425, 9.534, 14.13], [5.551, 5.014, 16.389], [11.297, 0.603, 16.253], [6.731, 6.549, 22.085], [10.864, 6.541, 18.401], [5.539, 3.051, 18.325], [8.716, 1.309, 16.627], [5.582, -0.423, 18.389], [6.01, 1.148, 16.337], [9.494, 1.297, 20.322], [2.774, 8.294, 21.711], [5.36, -0.454, 20.612], [5.475, 8.183, 16.494], [10.607, 3.048, 20.612], [6.736, 4.77, 18.009], [6.772, 4.792, 20.129], [8.394, 5.25, 16.969], [10.786, 6.778, 14.752], [5.96, 6.57, 18.548], [9.173, 6.544, 22.137], [3.921, -0.455, 22.136], [4.245, 4.796, 20.323], [3.321, 1.36, 16.508], [1.48, 6.547, 22.083], [10.836, 2.912, 18.356], [6.731, 3.045, 22.086], [1.523, 8.294, 20.126], [3.922, 3.045, 22.139], [2.773, 4.795, 21.711], [9.172, -0.455, 22.135], [8.026, 8.294, 21.712], [10.904, 4.707, 16.468], [2.774, 1.293, 21.711], [2.963, 8.547, 16.271], [1.522, 4.796, 20.125], [10.872, -0.458, 18.533], [1.861, 8.386, 18.081], [2.936, 6.577, 17.955], [4.244, 1.296, 20.322], [9.496, 8.294, 20.322], [9.493, 4.796, 20.321], [9.916, 6.588, 16.505], [8.466, 8.021, 16.925], [2.858, 3.073, 18.251], [11.03, 8.393, 16.545], [9.172, 3.047, 22.139], [6.772, 1.287, 20.129], [4.053, 6.597, 16.225], [1.521, 1.286, 20.127], [4.305, 3.15, 16.584], [8.061, -0.444, 18.345], [8.024, 1.293, 21.713], [6.779, 8.384, 18.006], [4.371, -0.429, 16.569], [1.778, 4.745, 17.97], [1.839, 1.28, 17.967], [9.382, 3.378, 16.846], [5.359, 3.046, 20.615], [7.074, 1.305, 18.016], [3.922, 6.545, 22.136], [6.772, 8.293, 20.129], [3.007, 6.816, 14.579], [10.61, -0.454, 20.61], [8.024, 4.795, 21.713], [4.244, 8.295, 20.322], [1.481, 3.047, 22.081], [5.359, 6.547, 20.612], [6.732, -0.454, 22.085], [1.48, -0.454, 22.083], [10.457, 1.536, 13.962], [9.538, 9.875, 16.99], [8.009, 3.116, 18.288], [10.61, 6.546, 20.61], [1.632, 7.963, 14.959], [1.553, 4.906, 14.36], [4.575, 6.825, 11.13], [8.652, 3.232, 15.019], [5.672, 1.312, 14.527], [6.749, 4.268, 14.381], [3.389, 9.829, 13.036], [1.112, 9.484, 11.052], [8.661, 1.398, 9.283], [10.047, 8.996, 11.552], [7.242, 1.334, 13.638], [4.949, 2.885, 14.702], [3.025, 4.676, 16.276], [2.943, -0.427, 18.279], [8.762, 1.493, 14.636], [4.728, -0.144, 14.596]]}, "run_times": ["melt and quench of 2 cells with the learned potential PET-MAD, 64 runs (160 atoms): 2,497 to 6,176 s each on 4 vCPUs (AMD EPYC, Intel Xeon).", "r²SCAN relaxation, 125 runs (160 atoms): 102 to 936 s each on 16 vCPUs (AMD EPYC, Intel Xeon).", "HSE06 single point, 4 runs (160 atoms): 386 to 855 s each on 16 vCPUs (AMD EPYC, Intel Xeon)."]}